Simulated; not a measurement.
{"step": "SiFI3* → SiFI2* + I*", "face": "CsCl-type RuSi(110)", "about": "Part of a network of reactions for the thermal atomic layer deposition of RuSi on itself. The slab was cut from the crystal at rev-vdW-DF2's lattice (a = 2.931 Å), and is 6.3 Å thick, with its lowest 50% of atoms held and Ru and Si outermost. In rev-vdW-DF2 it had the lowest surface energy of 8 endings of 5 low-index faces that aren't polar, each in its smallest cell, at chemical potentials midway between those of the film's equilibria with its two neighbouring solids. In rev-vdW-DF2's tests of this slab with Cl, CO and an adatom, a finer k-mesh than the energies' moved an energy of adsorption by up to 0.03 eV (1.5%), a wider cell (where the site was the same) by 0.02 eV (1.1%), and more held layers by 0.04 eV (2.2%), where the percentages are of those energies' mean size. The film is taken to be this form of the crystal, though it may grow in another, or be amorphous.", "method": "Plane-wave PAW DFT in our DFT code. rev-vdW-DF2 made the structures and vibrations, from starts that learned potentials proposed, and r²SCAN+rVV10, optB88-vdW and RPBE are single points on those structures. optB88-vdW is close kin to rev-vdW-DF2, so their agreement shows little, and RPBE has no dispersion, so it binds large fragments too weakly. A star marks what is adsorbed. Each fragment is alone in its cell on a clean face, where a film that grows is crowded and rough. Energies are electronic, with no zero-point energy unless they say so. The slab is Ru32Si32, with its lowest 32 atoms held, in a cell of 0.97 nm² by 25 Å, with a dipole correction. Its k-mesh is 2×2 shifted for structures and 3×3 for energies, which are extrapolated from a Gaussian smearing of 0.2 eV. Each energy had a search for lower electronic states. rev-vdW-DF2's also tested for a magnet, and the other methods have spin only where it found one. Wavenumbers are with the slab held still, so by the reduced mass the stretch of a bond to one of its atoms is too low, by up to about half where that atom is much the lighter. Reactants and products are each at their lowest found, and apart, from runs that aren't among those timed here. For a metal complex that any cycle doses, a whole silane, H2, O2, O3 and N2O, that is only among the forms in which it lands from the gas. Free molecules and solids were relaxed in rev-vdW-DF2 too, in cells and meshes of their own, and each method has one cutoff for them and the slab. Atoms count as bonded within 1.22 times the sum of their covalent radii plus 0.1 Å, and hollows of different stacking aren't told apart.", "search": "The learned potential PET-MAD began 18 scans and 40 guesses with the bonds half made, and refined the lowest, which it also tried at 24 other places. Another learned potential climbed from 32 copies of the lowest tops. DFT tried 2 of the lowest paths, and a lower one may exist. Moves between sites and conformers are taken to be faster than the step. One calculator jumped between all these structures, which is the likely cause of any warning on its trajectory's energy.", "known_errors": ["Against 15 barriers of small molecules on Ru, Rh, Ir and NiAl, derived from measurements (three are those of functionals that match molecular beams, one of them RPBE), the mean absolute error was 0.41 eV (46% of the mean size) in rev-vdW-DF2, 0.50 (55%) in r²SCAN+rVV10, 0.35 (39%) in optB88-vdW and 0.16 (18%) in RPBE. On average rev-vdW-DF2 put the 7 from the gas 0.56 eV (77%) too low, the 5 splittings on the surface 0.29 eV (31%) too low and the 3 recombinations 0.28 eV (22%) too high. In rev-vdW-DF2, 29 differences between them of over 0.2 eV (0.87 on average) were 58% off, and 86% had the right sign. So rev-vdW-DF2 missed our pass mark (0.2 eV and 25%, with differences under 50% off and 85% right in sign). RPBE met it. Trends between faces are barely tested. No measured case had a halogen, a precursor or a large ligand, or was on Mo or a silicide.", "A random 162 steps were searched again on PET-MAD alone, about three times as hard and from another seed. In rev-vdW-DF2 its top was over 0.1 eV lower (about 14% of a typical barrier) in 24, and that much higher in 11. Only 10 of the lower ones were converged saddles that lead to the products, and those were at most 0.5 eV lower.", "As a test of the program alone, VASP made r²SCAN+rVV10 single points on the same structures for 1099 steps of smaller fragments without spin. Its barriers differed from our DFT code's by a mean 0.004 eV (0.6% of their mean size), and by at most 0.03."], "outcome": "The top is a saddle that was converged on DFT's forces, with a negative curvature along its mode. DFT relaxations from its two sides gave the structures before and after it. Those could stop at 0.05 eV/Å, so either may be a shelf and no true minimum. The saddle's mode hardly changes the reacting Si–I distance, so it's mainly another motion, such as a turn, a slide or an approach to the slab.", "top_above_the_reactants_eV": {"rev-vdW-DF2": 0.04, "r²SCAN+rVV10": 0.08, "optB88-vdW": 0.06, "RPBE": 0.17, "range": "0.13 eV, of values near zero (0.04 eV without RPBE)"}, "top_above_the_free_molecule_eV": {"rev-vdW-DF2": -1.08, "r²SCAN+rVV10": -1.12, "optB88-vdW": -1.07, "RPBE": 0.44, "range": "1.56 eV, 168% of their mean size (0.05 eV without RPBE)", "signs": "differ, but only by RPBE's"}, "reaction_energy_eV": {"rev-vdW-DF2": -2.05, "r²SCAN+rVV10": -2.1, "optB88-vdW": -1.94, "RPBE": -1.8, "range": "0.30 eV, 15% of their mean size (0.16 eV without RPBE)", "signs": "agree"}, "rates": {"about": "By transition-state theory, at kT/h over the highest in free energy of the top and the two sides, with no tunnelling, diffusion or count of equivalent paths. Where two fragments meet, a constant is per site, and is to be multiplied by both coverages. The adsorbate's atoms vibrate harmonically on a rigid slab, with imaginary modes and those under 50 cm⁻¹ raised to that, which understates the entropy of what is loosely bound.", "°C": [200, 300, 400], "forward": {"rev-vdW-DF2_zero_point_change_to_the_top_eV": -0.01, "rev-vdW-DF2_prefactor_over_the_top_at_300_°C_per_s": "3.2e+12", "log10_rate_constant_per_s": {"rev-vdW-DF2": [12.1, 12.2, 12.3], "r²SCAN+rVV10": [11.7, 11.9, 12.0], "optB88-vdW": [12.0, 12.1, 12.2], "RPBE": [10.8, 11.1, 11.3], "range": [1.3, 1.1, 1.0], "range_without_RPBE": [0.4, 0.3, 0.3]}}, "backward": {"rev-vdW-DF2_zero_point_change_to_the_top_eV": -0.01, "rev-vdW-DF2_prefactor_over_the_top_at_300_°C_per_s": "4.2e+12", "log10_rate_constant_per_s": {"rev-vdW-DF2": [-9.7, -5.8, -3.0], "r²SCAN+rVV10": [-10.6, -6.6, -3.7], "optB88-vdW": [-8.7, -4.9, -2.3], "RPBE": [-8.4, -4.7, -2.2], "range": [2.2, 1.9, 1.5], "range_without_RPBE": [1.9, 1.7, 1.4]}}, "from_the_gas": {"about": "Of an ideal gas that is trapped at every collision, and then either leaves or takes this step, on 15 sites a nm².", "collisions_per_site_and_s_at_10_Pa": [3900.0, 3500.0, 3300.0], "log10_chance_per_collision": {"rev-vdW-DF2": [0.0, 0.0, 0.0], "r²SCAN+rVV10": [0.0, 0.0, 0.0], "optB88-vdW": [0.0, 0.0, 0.0], "RPBE": [-10.1, -9.0, -8.3], "range": [10.1, 9.0, 8.3], "range_without_RPBE": [0.0, 0.0, 0.0]}}}, "in_rev-vdW-DF2": {"apart": {"SiFI3*": "I to 1 Ru (×2)", "SiFI2*": "Si to 1 Ru; I to 1 Ru (×2)", "I*": "I to 2 Ru"}, "along_the_path": {"before": {"eV_against_the_top_on_the_structures_mesh": -0.05, "parting_Si2–I4_Å": 2.52, "bonded": "I to 1 Ru (×2)"}, "top": {"eV_against_the_top_on_the_structures_mesh": 0.0, "parting_Si2–I4_Å": 2.56, "bonded": "I to 1 Ru (×2)"}, "after": {"eV_against_the_top_on_the_structures_mesh": -1.09, "parting_Si2–I4_Å": 3.84, "bonded": "Si to 1 Si; I to 1 Ru (×2); I to 2 Ru"}}, "at_the_top": {"bonds_to_the_slab_Å": {"I3–Ru(s)": [2.81], "I4–Ru(s)": [2.81]}, "own_bonds_Å": {"F1–Si2": 1.61, "Si2–I3": 2.54, "Si2–I4": 2.56, "Si2–I5": 2.5}, "bader_charge_e": 0.04, "bader_charges_e": {"F1": -0.85, "Si2": 1.67, "I3": -0.23, "I4": -0.23, "I5": -0.32}, "work_function_eV": {"clean": 5.14, "with_it": 4.57}, "d_band_centre_of_the_bonded_atoms_when_clean_eV": -1.33, "largest_move_of_a_slab_atom_Å": 0.11, "wavenumbers_cm-1": "25i 23 24 33 54 58 70 78 92 123 135 149 337 347 834", "structure_Å": "F1 0.00 0.00 5.25; Si2 0.15 -0.08 3.65; I3 0.17 2.26 2.66; I4 -1.93 -1.25 2.73; I5 2.33 -1.17 3.10; Ru(s) -0.09 1.58 -0.06; Ru(s) -1.84 -0.83 -0.05"}}, "notes": ["SiFI3* is taken as it lands from the gas, with no full bond from its Si to the slab. A form with one may be much lower, and may be the one in which it lands on another face.", "In RPBE the reactant lies above the free molecule at this structure, so that method's rates here mean little."], "run_times": ["a search for a fragment's poses with the learned potential PET-MAD (69 atoms): 655 s on 16 vCPUs (Intel Xeon).", "a search for a step's saddles with the learned potential PET-MAD (69 atoms): 905 s on 16 vCPUs (AMD EPYC).", "rev-vdW-DF2 search for a saddle and its ends in our DFT code, with the learned potential PET-MAD choosing the steps, 2 runs (69 atoms): 436 to 445 s each on 16 vCPUs (AMD EPYC).", "rev-vdW-DF2 relaxation of a slab in our DFT code (64 atoms): 22 s on 16 vCPUs (AMD EPYC).", "rev-vdW-DF2 single point on a slab in our DFT code, with a search for lower electronic states, 3 runs (64 to 69 atoms): 13 to 164 s each on 16 vCPUs (AMD EPYC).", "r²SCAN+rVV10 single point on a slab in our DFT code, with a search for lower electronic states, 2 runs (64 to 69 atoms): 79 to 134 s each on 16 vCPUs (AMD EPYC, Intel Xeon).", "optB88-vdW single point on a slab in our DFT code, with a search for lower electronic states, 2 runs (64 to 69 atoms): 22 to 42 s each on 16 vCPUs (AMD EPYC, Intel Xeon).", "RPBE single point on a slab in our DFT code, with a search for lower electronic states, 2 runs (64 to 69 atoms): 19 to 29 s each on 16 vCPUs (AMD EPYC).", "searches for saddles and their ends with a learned potential, and not DFT (69 atoms): 10 s on one shared H100.", "rev-vdW-DF2 force constants of an adsorbate by finite differences in our DFT code (69 atoms): 683 s on 16 vCPUs (Intel Xeon)."]}